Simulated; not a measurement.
{"formula": "BaGa2Si2O8", "space_group": "C2/c", "property": "point defect", "of": {"defect": "O vacancy", "site": ["O", "8f", 0.2499, 0.1159, 0.0043]}, "method": {"name": "DD-RSH-CAM supercell at one k-point, with the atoms held where r²SCAN left them after a search in PBEsol, and corrected for its size", "program": "VASP 6.6.1, with our DFT code for the band gap and the permittivities, and pydefect 0.10.1 for the correction", "known_error": "Seven anion vacancies' levels were 0.2 eV from measured ones on average."}, "notes": ["Only the nearest neighbours are listed, so longer bonds may be left out.", "In our tests on nine oxides of Zn, Cd or main-group metals, DD-RSH-CAM's gap was always wider than the measured one, by 0.7 eV on average. So this gap may be too wide, and levels may lie nearer one edge or both than is given.", "The remaining notes are on the crystal's structure and ground state.", "A real form can lie above another if it is made at high pressure or temperature. DFT can also misrank two forms, as r²SCAN puts rutile above anatase, and hcp Co above bcc.", "The gap in r²SCAN is typically 20 to 30% too narrow, by our tests."], "caution": "Some of these results are doubtful; see the notes after them.", "values": {"host_band_gap_eV": 8.6, "stable_charges": [2, 0], "further_charges_may_be_stable": true, "transition_levels": [{"charges": "+2/0", "above_valence_band_eV": 5.01, "below_conduction_band_eV": 3.59}]}, "structure": {"cell": {"a": 13.497, "b": 13.243, "c": 8.75, "beta": 100.86}, "sites": [["Ba", "8f", 0.1861, 0.2499, 0.2157], ["Ga", "8f", 0.0762, 0.1239, 0.534], ["Ga", "8f", 0.1301, 0.434, 0.886], ["Si", "8f", 0.0766, 0.3621, 0.5204], ["Si", "8f", 0.1444, 0.0706, 0.9046], ["O", "8f", 0.0447, 0.3676, 0.9917], ["O", "8f", 0.0604, 0.1172, 0.9967], ["O", "8f", 0.1072, 0.2496, 0.4689], ["O", "8f", 0.1159, 0.4308, 0.3894], ["O", "8f", 0.1353, 0.051, 0.3984], ["O", "8f", 0.1376, 0.3838, 0.6951], ["O", "8f", 0.1425, 0.1187, 0.7341], ["O", "8f", 0.2499, 0.1159, 0.0043]], "relaxed_in": "r²SCAN", "starting_structure": "a measured one from the Crystallography Open Database"}, "ground_state": {"method": "r²SCAN", "program": "our DFT code", "energy_above_hull_meV_per_atom": 10, "magnetic_order": "none"}, "notes_on_the_results": {"notes": ["Charges from +2 to 0 were calculated, in a supercell of 104 atoms whose images lie 12.0 Å apart. There, at one mean-value k-point, away from Γ, VASP relaxed about 17 defect structures with PBEsol, and then, with r²SCAN, the best at each charge that the defect held. A relaxation stops, often at its first step in the second functional, once it is predicted to gain under 4 meV more in the first or 8 meV in the second, and that gain is counted. One that runs out of steps may have up to 50 meV left. The size correction (after Kumagai and Oba) uses a static permittivity of 6.3 to 9.7 by axis. Of three sites it is on the one that is lowest at a charge of +2, by 0.29 and 0.76 eV in PBEsol. Its other charges were started only there, and on another site its levels may differ. Of the eight sites that O has, only three were calculated.", "VASP then ran DD-RSH-CAM on three of the defect's structures and on the perfect cell, with the atoms held. Those are the states that were stable in r²SCAN or might become so, and the hybrid hasn't tested any other charge. The valence-band top is the perfect cell's highest level, moved by r²SCAN's step from its k-point to the true top, and the gap of 8.6 eV is DD-RSH-CAM's by our DFT code. DD-RSH-CAM's share of exact exchange falls from 100% at short range to 37% at long range, which is the inverse of the crystal's electronic permittivity, and is half way between at 0.4 Å.", "As the Fermi level rises through the gap, the defect's charge goes from +2 to 0. (+2/0) lies 5.01 eV above the valence-band top and 3.59 eV below the conduction-band bottom. It takes more than one electron at once (negative U), and there the charge +1 lies 1.16 eV higher. No negative state was found to be stable in the gap.", "Counting from the valence-band top, the study from r²SCAN's energies, in HSE06's gap of 6.0 eV, has (+2/0) at 2.99 eV. That puts (+2/0) 3.00 eV below HSE06's conduction-band bottom.", "At a charge of +2, one O atom nearby moves 1.2 Å towards the site, and then has 2 Si at 1.71 to 1.77 Å and 1 Ga at 1.98 Å, while one other O atom moves 0.9 Å towards the site. At a charge of 0, its nearest Si (at first 1.64 Å away) moves about 0.2 Å inwards, and its nearest Ga (at first 1.84 Å away) moves about 0.45 Å inwards.", "At a charge of 0, DD-RSH-CAM leaves a force of 0.9 eV/Å, net of any in the perfect cell, on an atom, so that state might gain up to some tenths of an eV by relaxing.", "At a charge of +2 and 0 at least one starting structure didn't settle, or rearranged the whole cell, and is left out. No run was made at a negative charge, since the search stops where PBEsol shows no level of the defect's own for more electrons, so such a state isn't ruled out.", "At +2 the search also started with the cation that has lost its O bonded to another anion nearby. The sites were compared without such starts, which only the reported one had. Where that left a charge with several likely forms, r²SCAN relaxed each, and chose among them. A lower form that none of the starts leads to isn't ruled out.", "The remaining notes are on the crystal's structure and ground state.", "The crystal lies 10 meV per atom above another structure of this formula, one built by analogy with a form of BaAl₂Si₂O₈, in space group P2_1/c."]}, "run_times": {"this_property": ["Our DFT code, r²SCAN DFPT permittivity and Born charges with their ground state (52 atoms, 18 k-points, further k-points of its own for the field's response): 41 s on 16 vCPUs (AMD EPYC).", "Our DFT code, RPA@r²SCAN dielectric matrix at one q-point with its ground state (52 atoms, 1 k-point, 3,204 empty bands, 100 eV screening cutoff): 2.9 min on 16 vCPUs (AMD EPYC).", "Our DFT code, DD-RSH-CAM single point (52 atoms, 8 k-points): 3.6 min on 32 vCPUs (AMD EPYC).", "Our DFT code, r²SCAN single point (52 atoms, 18 k-points): 15 s on 16 vCPUs (AMD EPYC).", "Our DFT code, HSE06 single point (52 atoms, 8 k-points): 4.4 min on 32 vCPUs (AMD EPYC).", "Our DFT code, r²SCAN single point with band energies (52 atoms, 30 k-points, bands at 4 k-points): 23 s on 16 vCPUs (AMD EPYC).", "Our DFT code, r²SCAN DFPT Γ-point phonons, permittivity and Born charges with their ground state (52 atoms, 18 k-points, further k-points of its own for the field's response): 5.2 min on 16 vCPUs (Intel Xeon).", "pydefect, finite-size charge corrections, 17 runs: 2 to 3 s each on 4 vCPUs, summing to 47 s.", "Its runs, timed or not, include those on the perfect crystal, and the semilocal search for the defect's structures."]}}